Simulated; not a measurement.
{"material": "amorphous Ge₄₉Sb₁₂Se₃₉", "family": "infrared chalcogenide glasses", "design": {"base": "Ge", "second": "Se", "second_percent": 39, "third": "Sb", "third_percent": 12, "fourth": null, "fourth_percent": 0}, "nominal_atomic_percent": {"Ge": 49.0, "Sb": 12.0, "Se": 39.0}, "method": "One cell of this glass, which learned potentials quenched from the melt and DFT then relaxed. One cell's values scatter about the glass's. The melts were cooled under a load, which was chosen to bring six trial glasses near their measured densities. So fast a quench leaves more disorder than a real glass has, and the composition may really crystallise or unmix. VASP then calculated the cells in r²SCAN+rVV10 at one k-point, without spin. A cell counts as relaxed if no force is over 0.15 eV/Å. A learned potential proposes how the ions follow a strain or a field, and directions in which it slides are pinned. That can leave one cell's modulus a fifth too high. The moduli are Voigt's averages, an upper bound. Neighbours are counted within 0.4 Å of the sum of their covalent radii but not across four-membered rings, and their means are over the atoms. The mean bond length averages each kind of bond's median. The formation energy is from the elements' crystals and molecules, whose runs had their own cutoff and k-meshes, with no correction. The electrons' responses are plain r²SCAN's. The spectrum is of independent electrons on a finer mesh, with the empty bands raised by HSE06's shift. Tauc's line is fitted where α is 100,000 to 400,000 per cm. The index is at 1550 nm, from that spectrum alone. The index leaves out the defects' absorption, below the Tauc gap or under 0.25 eV in r²SCAN. A nearly gapless cell's index can be a fifth from the others'.", "check_against_measurements": {"summary": "Against measurements on chalcogenide films and glasses, this method's mean error, and its root-mean-square error in a change, were: density 3% low and 4% (32 cases, and 1 with no value); Young's modulus 14% low and 20% (32 cases); index 7% high and 11% (18 cases); dielectric constant κ 4% high and 24% (8 cases, and 2 with no value); Tauc gap 22% low and 29% (27 cases). Over amorphous materials of all sorts, they were 1% high and 2% for 50 bond lengths, and 1% high and 13% for 53 coordination numbers. Between like materials the Tauc gap did no better than predicting no change. There were too few cases to judge dielectric constant κ. No formation energy or thermal conductivity was compared.", "properties": {"density": {"bar": "met", "least_change_taken_as_resolved": "10%"}, "Young's modulus": {"bar": "missed, with an error in a change of 20%, against a bar of 13% and 44% for predicting no change", "least_change_taken_as_resolved": "22%"}, "refractive index": {"bar": "missed, with an error in a change of 11%, against a bar of 3.5% and 22% for predicting no change", "least_change_taken_as_resolved": "13%"}, "mean bond length": {"bar": "missed, with an error in a change of 2.7% among films, against a bar of 2% and 22% for predicting no change", "least_change_taken_as_resolved": "4%"}, "mean coordination number": {"bar": "missed, with an error in a change of 13% (15% among films), against a bar of 10% and 69% for predicting no change", "least_change_taken_as_resolved": "17%"}}, "failed": {"Tauc gap, between like materials": "an error in a change of 29%, against a bar of 9% and 24% for predicting no change"}}, "atoms_in_the_cell": {"Ge": 49, "Sb": 12, "Se": 39}, "density_g_per_cm3": 5.051, "youngs_modulus_gpa": 37.136, "mean_coordination": 3.14, "mean_bond_length_angstrom": 2.53, "formation_energy_ev_per_atom": -0.052, "bulk_modulus_gpa": 26.938, "shear_modulus_gpa": 14.618, "failures": [], "structure_from_the_learned_potential": {"cubic_cell_side_angstrom": 13.896, "positions_angstrom": {"Ge": [[11.14, 13.498, 6.701], [3.869, 10.879, 8.844], [9.608, 7.381, 12.238], [4.151, 8.811, 7.628], [1.909, 8.917, 11.746], [0.521, 13.61, 0.979], [4.293, 8.684, 5.189], [6.479, 13.243, 6.946], [0.104, 0.395, 8.799], [5.853, 6.829, 4.73], [3.248, 2.592, 2.263], [5.595, 5.849, 2.509], [8.77, 10.724, 1.448], [5.991, 4.947, 6.337], [3.579, 7.038, 11.178], [2.595, 0.575, 7.741], [11.089, 4.031, 1.447], [5.642, 11.648, 10.475], [12.285, 0.782, 2.066], [3.911, 3.985, 13.266], [8.22, 2.196, 4.206], [13.878, 2.911, 6.328], [11.204, 12.342, 10.075], [4.655, 2.86, 6.194], [8.777, 6.901, 0.633], [4.985, 0.483, 13.711], [12.237, 4.453, 13.076], [12.113, 4.094, 4.993], [13.166, 10.284, 0.952], [10.514, 1.41, 12.453], [7.5, 8.621, 1.889], [5.995, 0.098, 9.302], [1.854, 11.03, 10.298], [6.318, 5.854, 8.565], [11.493, 7.539, 5.367], [10.984, 9.63, 2.072], [7.916, 10.63, 10.859], [2.503, 10.19, 2.318], [9.445, 3.088, 7.74], [9.309, 10.973, 12.921], [1.417, 9.035, 0.318], [13.603, 9.9, 6.701], [4.086, 6.741, 8.799], [7.737, 8.142, 10.832], [0.417, 5.901, 12.791], [2.294, 2.119, 5.803], [5.274, 10.892, 4.693], [0.664, 6.214, 7.314], [10.874, 12.832, 12.467]], "Sb": [[3.965, 12.377, 6.636], [3.141, 12.396, 13.554], [7.797, 4.583, 1.535], [8.278, 7.582, 8.283], [9.761, 5.873, 3.827], [6.05, 6.512, 12.255], [13.363, 4.216, 8.701], [8.081, 8.217, 4.477], [7.886, 11.434, 5.334], [8.604, 13.029, 2.94], [13.534, 11.584, 8.954], [7.667, 2.056, 12.212]], "Se": [[4.481, 2.054, 8.554], [5.425, 1.775, 1.765], [4.904, 10.699, 12.579], [13.775, 7.699, 11.323], [2.282, 13.204, 11.281], [13.525, 0.44, 6.306], [13.701, 6.238, 5.0], [3.563, 4.715, 3.274], [0.477, 11.652, 2.673], [7.213, 13.608, 13.335], [11.242, 0.654, 9.027], [8.065, 1.016, 9.903], [11.188, 13.003, 3.462], [1.325, 6.733, 0.956], [11.585, 9.766, 4.351], [10.261, 1.665, 0.995], [6.13, 1.106, 5.233], [13.028, 3.072, 2.718], [9.421, 11.123, 9.048], [2.339, 4.95, 11.476], [11.121, 4.958, 7.646], [2.157, 8.721, 4.164], [13.124, 12.101, 13.184], [10.238, 1.745, 5.733], [11.003, 7.191, 1.699], [4.735, 2.012, 11.891], [2.195, 1.001, 3.676], [2.897, 5.221, 7.369], [1.311, 8.416, 7.972], [1.989, 2.75, 0.292], [10.744, 5.423, 11.435], [11.041, 9.31, 12.476], [4.465, 11.564, 2.547], [11.727, 8.497, 7.527], [6.623, 9.461, 7.595], [5.211, 7.975, 1.353], [12.722, 2.338, 12.037], [6.681, 4.606, 10.544], [8.236, 4.272, 5.747]]}}, "structure_relaxed_by_dft": {"cubic_cell_side_angstrom": 13.861, "positions_angstrom": {"Ge": [[10.919, 13.297, 6.51], [3.959, 10.803, 8.925], [9.671, 7.305, 12.264], [4.17, 8.806, 7.565], [1.846, 8.903, 11.694], [0.592, 13.579, 0.976], [4.369, 8.872, 5.114], [6.385, 13.182, 7.13], [0.1, 0.546, 8.696], [5.81, 6.911, 4.699], [3.178, 2.62, 2.224], [5.544, 5.915, 2.481], [8.792, 10.732, 1.51], [5.931, 4.963, 6.211], [3.595, 7.087, 11.128], [2.622, 0.608, 7.67], [11.12, 4.077, 1.394], [5.677, 11.643, 10.641], [12.31, 0.854, 2.027], [3.925, 4.008, 13.262], [8.125, 2.029, 4.153], [13.856, 2.963, 6.219], [11.128, 12.266, 10.013], [4.621, 2.882, 6.085], [8.835, 6.959, 0.682], [4.971, 0.471, 13.739], [12.266, 4.348, 12.984], [12.091, 4.255, 4.954], [13.106, 10.26, 0.919], [10.477, 1.36, 12.436], [7.495, 8.649, 1.905], [5.675, 0.187, 9.479], [1.864, 11.023, 10.267], [6.268, 5.764, 8.493], [11.354, 7.541, 5.429], [10.989, 9.598, 2.13], [7.851, 10.489, 10.989], [2.47, 10.133, 2.292], [9.362, 2.914, 7.644], [9.362, 10.869, 12.935], [1.375, 8.972, 0.298], [13.542, 9.985, 6.681], [4.073, 6.732, 8.74], [7.769, 8.017, 10.894], [0.447, 5.821, 12.661], [2.269, 2.109, 5.711], [5.504, 11.102, 4.65], [0.618, 6.346, 7.285], [10.884, 12.751, 12.425]], "Sb": [[3.82, 12.241, 6.646], [3.153, 12.344, 13.588], [7.719, 4.64, 1.435], [8.264, 7.48, 8.347], [9.54, 5.659, 3.704], [6.031, 6.372, 12.227], [13.392, 4.235, 8.636], [8.119, 8.15, 4.469], [8.4, 11.738, 5.849], [8.673, 12.934, 3.222], [13.527, 11.674, 8.92], [7.662, 2.003, 12.192]], "Se": [[4.36, 2.271, 8.415], [5.386, 1.84, 1.789], [4.874, 10.56, 12.664], [13.748, 7.577, 11.166], [2.322, 13.192, 11.285], [13.51, 0.527, 6.228], [13.635, 6.304, 4.973], [3.507, 4.764, 3.219], [0.454, 11.604, 2.663], [7.192, 13.538, 13.388], [11.017, 0.524, 8.834], [7.94, 0.909, 9.91], [11.293, 12.931, 3.364], [1.263, 6.656, 0.891], [11.518, 9.803, 4.415], [10.241, 1.717, 1.041], [6.065, 1.004, 5.302], [13.036, 3.152, 2.713], [9.329, 10.974, 9.121], [2.398, 4.927, 11.387], [11.06, 4.81, 7.665], [2.233, 8.584, 4.062], [13.173, 12.063, 13.092], [10.212, 1.687, 5.574], [11.067, 7.174, 1.749], [4.752, 1.997, 11.904], [2.101, 0.987, 3.57], [2.781, 5.238, 7.393], [1.357, 8.542, 7.913], [1.954, 2.732, 0.226], [10.606, 5.271, 11.441], [11.144, 9.237, 12.437], [4.343, 11.579, 2.528], [11.708, 8.574, 7.58], [6.698, 9.388, 7.558], [5.23, 8.046, 1.228], [12.703, 2.205, 11.964], [6.583, 4.477, 10.463], [8.163, 4.21, 5.644]]}}, "run_times": ["melt and quench on a learned NEP in LAMMPS, and an anneal on PET-MAD-S 1.6, 6 runs (100 atoms): 762 to 1,292 s each on 4 vCPUs (AMD EPYC, Intel Xeon).", "r²SCAN+rVV10 relaxation in VASP, 6 runs (100 atoms): 373 to 1,110 s each on 16 vCPUs (AMD EPYC, Intel Xeon).", "r²SCAN response to a field in VASP, 2 runs (100 atoms): 2,475 to 3,101 s each on 16 vCPUs (AMD EPYC).", "r²SCAN+rVV10 force constants in VASP, 2 runs (100 atoms): 438 to 785 s each on 16 vCPUs (AMD EPYC).", "r²SCAN+rVV10 elastic constants in VASP, 6 runs (100 atoms): 702 to 1,877 s each on 16 vCPUs (AMD EPYC, Intel Xeon).", "HSE06 levels in VASP, 4 runs (100 atoms): 133 to 251 s each on 16 vCPUs (AMD EPYC, Intel Xeon).", "r²SCAN optical spectrum in VASP, 4 runs (100 atoms): 392 to 741 s each on 16 vCPUs (AMD EPYC, Intel Xeon).", "r²SCAN response to a field in VASP, with no result, 2 runs: 144 to 151 s each on 16 vCPUs (AMD EPYC)."]}